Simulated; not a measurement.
{"formula": "Th5Sc3", "space_group": "P4/mmm", "property": "Bader charges", "method": {"name": "r²SCAN, with Bader's analysis of the density", "program": "our DFT code", "known_error": "In our tests on over 100 crystals, our DFT code's and VASP's mean charges of an element differed by 0.01 e in the median, and by about 0.3 e at most, in perchlorates, where our DFT code's match a calculation with all the electrons."}, "notes": ["Sites are numbered by element in the order of the structure's list, and are given only where an element's atoms differ by 0.05 e or more.", "A Bader charge is not an oxidation state: in a salt it's usually smaller, and in an alloy it also counts how the atoms share the space.", "Our own script averages the atoms' charges, and gives any maximum of the density on a bond between two like atoms of a non-metal or metalloid to those atoms.", "Electrons between the atoms, as in an electride, count as an atom's unless the density has a maximum there.", "The values leave out spin–orbit coupling."], "values": {"mean_charges_e": {"Th": -0.55, "Sc": 0.91}, "charges_of_unlike_sites_e": {"Th1": -0.95, "Th2": -0.44, "Th3": -0.45}, "mean_basin_volumes_Å3": {"Th": 37.3, "Sc": 16.9}}, "structure": {"cell": {"a": 3.492, "c": 19.445}, "sites": [["Th", "1a", 0, 0, 0], ["Th", "2g", 0, 0, 0.2442], ["Th", "2h", 0.5, 0.5, 0.3761], ["Sc", "1b", 0, 0, 0.5], ["Sc", "2h", 0.5, 0.5, 0.1202]], "relaxed_in": "r²SCAN", "starting_structure": "a calculated one from the Alexandria database"}, "ground_state": {"method": "r²SCAN", "program": "our DFT code", "energy_above_hull_meV_per_atom": 50, "magnetic_order": "none"}, "run_times": {"this_property": ["Our DFT code, r²SCAN single point with Bader charges (8 atoms, 392 k-points): 34 s on 4 vCPUs (Intel Xeon)."]}}